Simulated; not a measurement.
{"formula": "LiBaB9O15", "space_group": "R3c", "property": "refractive index and optical absorption", "method": {"name": "r²SCAN by independent particles, moved to HSE06's gap, without excitons, local fields, phonons or spin–orbit coupling", "program": "dft", "known_error": "In our tests on 54 crystals with direct gaps over 1.2 eV, it missed the refractive index measured below the gap by 3% on average, while Abbe numbers were about a quarter too high, and absorption near the edge was often only half the measured."}, "notes": ["The onsets share the error of HSE06's gap. In our tests on 19 crystals other than halides to which it gave over 6 eV, HSE06 missed the measured gap, mostly an edge of absorption, by 0.65 eV on average, and was usually too narrow.", "The remaining notes are on the crystal's structure and ground state.", "The gap in r²SCAN is typically 20 to 30% too narrow, by our tests."], "caution": "The crystal's structure or ground state is in some doubt; see the notes after the results.", "values": {"refractive_index_at_long_wavelengths": 1.54, "electronic_permittivity": 2.38, "refractive_index_at_589_nm": 1.55, "birefringence_at_long_wavelengths": 0.003, "birefringence_at_589_nm": 0.003, "abbe_number": 83, "onset_of_direct_absorption_at_1_per_μm_eV": 8.07, "onset_above_band_gap_eV": 0.61, "onset_of_direct_absorption_at_10_per_μm_eV": 8.94, "direct_absorption_at_589_nm_per_μm": 0, "efficiency_of_an_ideal_solar_cell_0.5_μm_thick_by_direct_absorption_percent": 0.0}, "structure": {"cell": {"a": 10.996, "c": 17.075}, "sites": [["Li", "6a", 0, 0, -0.0285], ["Ba", "6a", 0, 0, 0.2096], ["B", "18b", 0.065, 0.4639, 0.0593], ["B", "18b", 0.0983, 0.3349, 0.7869], ["B", "18b", 0.1297, 0.3985, 0.1816], ["O", "18b", 0.0023, 0.1731, 0.4544], ["O", "18b", 0.0169, 0.2681, 0.1758], ["O", "18b", 0.0788, 0.3972, 0.3977], ["O", "18b", 0.1048, 0.5535, 0.4971], ["O", "18b", 0.2259, 0.111, 0.5767]], "relaxed_in": "r²SCAN", "starting_structure": "a calculated one from the Materials Project"}, "ground_state": {"method": "r²SCAN", "program": "dft", "energy_above_hull_meV_per_atom": 0, "magnetic_order": "none"}, "notes_on_the_results": {"notes": ["Every transition is moved up by 1.20 eV, which makes the least direct gap 7.45 eV, as in HSE06. That is also its band gap.", "The transition across r²SCAN's least direct gap, at Γ, is weak: its Kane energy 2|p|²/m is 0.03 eV, as a mean over polarisations (0.00 across c and 0.09 along c). The first transition at that point whose mean Kane energy is 1 eV or more lies 1.08 eV higher.", "Direct absorption that is under 1 per μm, but can still matter in a thick piece, begins at the least direct gap of 7.45 eV.", "Some polarisation reaches 1 per μm at 7.92 eV, and at 8.30 eV all of them do, a spread of 0.38 eV. By axis, it is first reached at 8.30 eV across c and 7.92 eV along c.", "Up to 14 eV, the mean ε₂, smoothed by 0.1 eV, has peaks of 2.1 at 10.2 eV and 2.5 at 11.6 eV.", "The remaining notes are on the crystal's structure and ground state.", "The crystal's relaxation moved far from the starting structure."]}, "run_times": {"this_property": ["HSE06 single point with band energies (52 atoms, 3×3×3 k-mesh, bands at 3 k-points): 88 s on 16 vCPUs (AMD EPYC).", "r²SCAN single point with independent-particle optics (52 atoms, 32 k-points, 285 bands, k·p interpolation between the k-points): 3.0 min on 4 vCPUs (AMD EPYC).", "r²SCAN single point with independent-particle optics (52 atoms, 32 k-points, 1 k-point for the optics, 107 empty bands): 26 s on 16 vCPUs (AMD EPYC).", "Together these used 42 vCPU-minutes."]}}